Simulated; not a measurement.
{"formula": "Ba6GaN", "space_group": "R-3", "property": "magnetic ground state among collinear orders", "method": {"name": "r²SCAN", "program": "dft", "known_error": "On metals with no moment on V to Ni or in an f shell in our tests, it told rightly whether a magnet has a net moment or is an antiferromagnet in 4 of 7, gave moments to 7 of 18 that have no magnetic order, and made weak magnets' moments several times too large. Its competing phases and elements may have used any of our builds. Put on one zero, their energies agreed within 0.13 meV per atom in nine of ten, but about one magnetic run in fifty ended in another state."}, "notes": ["The moments are spins alone, and a site's is that within a sphere whose radius is about 0.4 of its atom's shortest bond."], "caution": "Some of these results are doubtful; see the notes after them.", "values": {"magnetic_order": "antiferromagnetic", "kind_of_order_is_decided_in_this_method": true, "net_moment_μB_per_formula_unit": 0.0, "site_moments_μB": {"Ba": [0.03, -0.03]}, "list_of_orders": [{"order": "the ground state's order (spins opposed in all of the Ba–Ba pairs at 3.99 Å, all at 4.35 Å and all at 5.59 Å)", "energy_meV_per_magnetic_atom": -18.7}, {"order": "spins opposed in all of the Ba–Ba pairs at 4.35 Å and none at 5.59 Å", "energy_meV_per_magnetic_atom": -16.8}, {"order": "spins opposed in all of the Ba–Ba pairs at 4.35 Å and all at 5.59 Å", "energy_meV_per_magnetic_atom": -13.6}, {"order": "parallel spins", "energy_meV_per_magnetic_atom": 0}]}, "structure": {"cell": {"a": 7.768, "c": 21.518}, "sites": [["Ba", "18f", 0.0118, 0.2969, 0.4234], ["Ga", "3a", 0, 0, 0], ["N", "3b", 0, 0, 0.5]], "relaxed_in": "r²SCAN", "starting_structure": "a calculated one from the Alexandria database"}, "ground_state": {"method": "r²SCAN", "program": "dft", "energy_above_hull_meV_per_atom": null}, "notes_on_the_results": {"notes": ["By their coarse meshes of k-points, the list's energies can be several meV off.", "Spins are parallel out to 3.92 Å, and opposed in all of the Ba–Ba pairs at 4.00 Å and in all at 4.45 Å. Each spin is spread over several atoms or lies between them. The spin density's absolute value adds up to 3.23 μB per formula unit, and the moments within atomic spheres, without their signs, to 0.20. The state that counts as parallel spins has a net moment of 1.89 μB per formula unit. DFT often gives a metal weak moments that the real one lacks, so this one's may not be real.", "This is the lowest state found from 13 collinear starts. The list's distances and energies, per Ba, are from rougher runs with fewer k-points, on the structure relaxed from parallel spins. With the two compared states relaxed and with the full k-points, this state lies 18.9 meV per Ba below parallel spins. Most of the moment lies outside the spheres of the atoms that count as magnetic, so these energies aren't couplings between those atoms' spins. The list leaves out the starts that lost their opposed spins, or that were compared only on other k-points, and some higher states."]}}